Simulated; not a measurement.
{"material": "amorphous P₀.₆Ho₀.₄O₂.₁ on GaN", "family": "amorphous insulators on GaN and silicon carbide", "design": {"channel": "GaN", "host": "P", "guest": "Ho", "share": 0.4, "nitrogen": 0}, "what": "one periodic stack of amorphous P₀.₆Ho₀.₄O₂.₁ and GaN(0001), with two interfaces", "formula": "Ga120Ho14H18N120O85P22", "method": "Quenched from the melt with the learned potential PET-MAD, and partly relaxed in r²SCAN (our DFT code) with the channel's inner planes held. The barriers use this stack's line-up, HSE06 edges for the channel, and dielectric-dependent PBE0 edges for the vibrating glass. The channel is two mirrored halves, whose backs are capped with hydrogen and face each other across a gap.", "check_against_measurements": {"summary": "Barriers for holes were compared with 18 photoemission values from three groups, mostly of simple oxides on GaN. A change of insulator within one group's values was 0.63 eV off, against 1.03 eV for predicting no change, but among the metal oxides alone it was hardly better than predicting no change. Barriers for electrons failed the same check (1.6 eV off, no better than no change), and oxynitrides, the interface's own dipole and the other properties are unchecked.", "properties": {"barrier for holes": {"bar": "missed, with an error in a change of 0.63 eV, where 0.5 was allowed and predicting no change gives 1.03", "least_change_taken_as_resolved": "0.65 eV"}}, "failed": {"barrier for electrons": "an error in a change of 1.63 eV, against a bar of 0.50 and 1.60 for predicting no change"}}, "known_limit": "Against 12 measured cases on GaN and SiC, ten of this method's conduction edges were within about 0.8 eV, as often high as low. MgO's was about 3 eV too low, and that of an oxide of Al and Ti 1.5 eV too high. So a change in the barrier for electrons between insulators was no better than predicting none. Where our DFT code holds a lanthanide's 4f shell in the core, it uses pslibrary's PAW files with an added f projector. That projector was set by agreement with VASP, so a repeat in VASP isn't wholly independent.", "caveats": ["The learned potential treated Ho as Y. DFT has Ho with its 4f shell in the core, so the edges leave out any 4f levels.", "By our own rule, a cell is partly crystallised if its cations' strongest Bragg peak is over half a perfect crystal's. Glassy ones have 0.15 to 0.4 of it, and some lie between.", "The hybrid's gaps of these glasses can miss those of real films by about 2 eV either way. Silica's is 9.9 eV against a measured 8.9 (Afanas'ev and Stesmans, 2000), and MgO's barriers on GaN are 2.3 eV for holes and 0.1 for electrons, against a measured 1.2 and 2.8 (Supardan and colleagues, 2019)."], "quench_ps": 13.8, "partly_crystallised": false, "strongest_bragg_peak_of_the_cations": 0.256, "barriers_ev": {"electrons": 4.021, "holes": 1.388}, "r2scan_gap_at_one_k_point_ev": 1.944, "largest_force_left_ev_angstrom": 0.086, "structure_from_learned_potential": {"lattice_angstrom": [[9.567, 5.524, 0.0], [-9.567, 5.524, 0.0], [0.0, 0.0, 47.056]], "sites_fractional": [["Ga", 0.9997, 0.503, 0.5941], ["Ga", 0.1653, 0.8348, 0.5968], ["Ga", 0.0036, 0.9999, 0.5966], ["Ga", 0.1693, 0.3361, 0.5985], ["Ga", 0.3317, 0.6652, 0.5971], ["Ga", 0.3343, 0.1652, 0.5915], ["Ga", 0.502, 0.5071, 0.5969], ["Ga", 0.6677, 0.8366, 0.5942], ["Ga", 0.5006, 0.0071, 0.5962], ["Ga", 0.6723, 0.3332, 0.5977], ["Ga", 0.8287, 0.6683, 0.5962], ["Ga", 0.8369, 0.1705, 0.5901], ["N", 0.1682, 0.6711, 0.583], ["N", 0.3287, 0.9978, 0.5812], ["N", 0.1678, 0.1672, 0.5826], ["N", 0.3348, 0.5006, 0.5829], ["N", 0.4982, 0.8364, 0.5839], ["N", 0.5031, 0.336, 0.5854], ["N", 0.6653, 0.6686, 0.581], ["N", 0.8383, 0.001, 0.5821], ["N", 0.6672, 0.1701, 0.5808], ["N", 0.8304, 0.5026, 0.5822], ["N", 0.9979, 0.8311, 0.5829], ["N", 0.0073, 0.3399, 0.5816], ["Ga", 0.1674, 0.6679, 0.5413], ["Ga", 0.3323, 0.9986, 0.5402], ["Ga", 0.1657, 0.1669, 0.5409], ["Ga", 0.3334, 0.4999, 0.5416], ["Ga", 0.499, 0.8333, 0.5415], ["Ga", 0.5019, 0.3351, 0.5414], ["Ga", 0.6667, 0.6665, 0.5404], ["Ga", 0.8343, 0.999, 0.5404], ["Ga", 0.6655, 0.1674, 0.5402], ["Ga", 0.8326, 0.5005, 0.541], ["Ga", 0.9997, 0.8325, 0.5413], ["Ga", 0.0028, 0.3355, 0.5404], ["N", 0.0, 0.5, 0.5275], ["N", 0.1667, 0.8333, 0.5275], ["N", 0.0, 0.0, 0.5275], ["N", 0.1667, 0.3333, 0.5275], ["N", 0.3333, 0.6667, 0.5275], ["N", 0.3333, 0.1667, 0.5275], ["N", 0.5, 0.5, 0.5275], ["N", 0.6667, 0.8333, 0.5275], ["N", 0.5, 0.0, 0.5275], ["N", 0.6667, 0.3333, 0.5275], ["N", 0.8333, 0.6667, 0.5275], ["N", 0.8333, 0.1667, 0.5275], ["Ga", 0.0, 0.5, 0.4859], ["Ga", 0.1667, 0.8333, 0.4859], ["Ga", 0.0, 0.0, 0.4859], ["Ga", 0.1667, 0.3333, 0.4859], ["Ga", 0.3333, 0.6667, 0.4859], ["Ga", 0.3333, 0.1667, 0.4859], ["Ga", 0.5, 0.5, 0.4859], ["Ga", 0.6667, 0.8333, 0.4859], ["Ga", 0.5, 0.0, 0.4859], ["Ga", 0.6667, 0.3333, 0.4859], ["Ga", 0.8333, 0.6667, 0.4859], ["Ga", 0.8333, 0.1667, 0.4859], ["N", 0.1667, 0.6667, 0.4723], ["N", 0.3333, 1.0, 0.4723], ["N", 0.1667, 0.1667, 0.4723], ["N", 0.3333, 0.5, 0.4723], ["N", 0.5, 0.8333, 0.4723], ["N", 0.5, 0.3333, 0.4723], ["N", 0.6667, 0.6667, 0.4723], ["N", 0.8333, 1.0, 0.4723], ["N", 0.6667, 0.1667, 0.4723], ["N", 0.8333, 0.5, 0.4723], ["N", 0.0, 0.8333, 0.4723], ["N", 1.0, 0.3333, 0.4723], ["Ga", 0.1667, 0.6667, 0.4307], ["Ga", 0.3333, 1.0, 0.4307], ["Ga", 0.1667, 0.1667, 0.4307], ["Ga", 0.3333, 0.5, 0.4307], ["Ga", 0.5, 0.8333, 0.4307], ["Ga", 0.5, 0.3333, 0.4307], ["Ga", 0.6667, 0.6667, 0.4307], ["Ga", 0.8333, 1.0, 0.4307], ["Ga", 0.6667, 0.1667, 0.4307], ["Ga", 0.8333, 0.5, 0.4307], ["Ga", 0.0, 0.8333, 0.4307], ["Ga", 1.0, 0.3333, 0.4307], ["N", 0.0, 0.5, 0.4171], ["N", 0.1667, 0.8333, 0.4171], ["N", 0.0, 0.0, 0.4171], ["N", 0.1667, 0.3333, 0.4171], ["N", 0.3333, 0.6667, 0.4171], ["N", 0.3333, 0.1667, 0.4171], ["N", 0.5, 0.5, 0.4171], ["N", 0.6667, 0.8333, 0.4171], ["N", 0.5, 0.0, 0.4171], ["N", 0.6667, 0.3333, 0.4171], ["N", 0.8333, 0.6667, 0.4171], ["N", 0.8333, 0.1667, 0.4171], ["Ga", 0.0, 0.5, 0.3755], ["Ga", 0.1667, 0.8333, 0.3755], ["Ga", 0.0, 0.0, 0.3755], ["Ga", 0.1667, 0.3333, 0.3755], ["Ga", 0.3333, 0.6667, 0.3755], ["Ga", 0.3333, 0.1667, 0.3755], ["Ga", 0.5, 0.5, 0.3755], ["Ga", 0.6667, 0.8333, 0.3755], ["Ga", 0.5, 0.0, 0.3755], ["Ga", 0.6667, 0.3333, 0.3755], ["Ga", 0.8333, 0.6667, 0.3755], ["Ga", 0.8333, 0.1667, 0.3755], ["N", 0.1667, 0.6667, 0.3619], ["N", 0.3333, 1.0, 0.3619], ["N", 0.1667, 0.1667, 0.3619], ["N", 0.3333, 0.5, 0.3619], ["N", 0.5, 0.8333, 0.3619], ["N", 0.5, 0.3333, 0.3619], ["N", 0.6667, 0.6667, 0.3619], ["N", 0.8333, 1.0, 0.3619], ["N", 0.6667, 0.1667, 0.3619], ["N", 0.8333, 0.5, 0.3619], ["N", 0.0, 0.8333, 0.3619], ["N", 1.0, 0.3333, 0.3619], ["H", 0.3333, 1.0, 0.3402], ["H", 0.1667, 0.1667, 0.3402], ["H", 0.3333, 0.5, 0.3402], ["H", 0.5, 0.8333, 0.3402], ["H", 0.6667, 0.6667, 0.3402], ["H", 0.6667, 0.1667, 0.3402], ["H", 0.8333, 0.5, 0.3402], ["H", 0.0, 0.8333, 0.3402], ["H", 1.0, 0.3333, 0.3402], ["Ga", 0.0006, 0.5011, 0.0006], ["Ga", 0.1728, 0.8443, 0.9981], ["Ga", 0.0066, 0.0137, 0.003], ["Ga", 0.1613, 0.3178, 0.9982], ["Ga", 0.3332, 0.6645, 0.0014], ["Ga", 0.3409, 0.1678, 0.0019], ["Ga", 0.4987, 0.5, 0.0009], ["Ga", 0.6682, 0.8353, 0.0003], ["Ga", 0.5068, 0.0007, 0.0012], ["Ga", 0.6726, 0.3349, 0.0016], ["Ga", 0.8363, 0.6666, 0.0004], ["Ga", 0.8428, 0.1643, 0.998], ["N", 0.1675, 0.6724, 0.0117], ["N", 0.341, 0.0006, 0.014], ["N", 0.181, 0.1698, 0.0168], ["N", 0.3285, 0.4942, 0.0139], ["N", 0.4997, 0.83, 0.0141], ["N", 0.5064, 0.3374, 0.0135], ["N", 0.6685, 0.6677, 0.0123], ["N", 0.8306, 0.9973, 0.0152], ["N", 0.6744, 0.1686, 0.0134], ["N", 0.8371, 0.503, 0.0153], ["N", 0.0023, 0.8389, 0.0119], ["N", 0.003, 0.3353, 0.0124], ["Ga", 0.1666, 0.6678, 0.0546], ["Ga", 0.3342, 0.9999, 0.0553], ["Ga", 0.1689, 0.1682, 0.0566], ["Ga", 0.3319, 0.4982, 0.055], ["Ga", 0.5002, 0.8329, 0.0554], ["Ga", 0.5006, 0.3338, 0.0553], ["Ga", 0.6671, 0.6672, 0.0548], ["Ga", 0.8324, 0.0001, 0.0558], ["Ga", 0.6684, 0.167, 0.0549], ["Ga", 0.8339, 0.5003, 0.0559], ["Ga", 0.0006, 0.8342, 0.0546], ["Ga", 0.0004, 0.3329, 0.0544], ["N", 0.0, 0.5, 0.0688], ["N", 0.1667, 0.8333, 0.0688], ["N", 0.0, 0.0, 0.0688], ["N", 0.1667, 0.3333, 0.0688], ["N", 0.3333, 0.6667, 0.0688], ["N", 0.3333, 0.1667, 0.0688], ["N", 0.5, 0.5, 0.0688], ["N", 0.6667, 0.8333, 0.0688], ["N", 0.5, 0.0, 0.0688], ["N", 0.6667, 0.3333, 0.0688], ["N", 0.8333, 0.6667, 0.0688], ["N", 0.8333, 0.1667, 0.0688], ["Ga", 0.0, 0.5, 0.1104], ["Ga", 0.1667, 0.8333, 0.1104], ["Ga", 0.0, 0.0, 0.1104], ["Ga", 0.1667, 0.3333, 0.1104], ["Ga", 0.3333, 0.6667, 0.1104], ["Ga", 0.3333, 0.1667, 0.1104], ["Ga", 0.5, 0.5, 0.1104], ["Ga", 0.6667, 0.8333, 0.1104], ["Ga", 0.5, 0.0, 0.1104], ["Ga", 0.6667, 0.3333, 0.1104], ["Ga", 0.8333, 0.6667, 0.1104], ["Ga", 0.8333, 0.1667, 0.1104], ["N", 0.1667, 0.6667, 0.124], ["N", 0.3333, 1.0, 0.124], ["N", 0.1667, 0.1667, 0.124], ["N", 0.3333, 0.5, 0.124], ["N", 0.5, 0.8333, 0.124], ["N", 0.5, 0.3333, 0.124], ["N", 0.6667, 0.6667, 0.124], ["N", 0.8333, 1.0, 0.124], ["N", 0.6667, 0.1667, 0.124], ["N", 0.8333, 0.5, 0.124], ["N", 0.0, 0.8333, 0.124], ["N", 1.0, 0.3333, 0.124], ["Ga", 0.1667, 0.6667, 0.1656], ["Ga", 0.3333, 1.0, 0.1656], ["Ga", 0.1667, 0.1667, 0.1656], ["Ga", 0.3333, 0.5, 0.1656], ["Ga", 0.5, 0.8333, 0.1656], ["Ga", 0.5, 0.3333, 0.1656], ["Ga", 0.6667, 0.6667, 0.1656], ["Ga", 0.8333, 1.0, 0.1656], ["Ga", 0.6667, 0.1667, 0.1656], ["Ga", 0.8333, 0.5, 0.1656], ["Ga", 0.0, 0.8333, 0.1656], ["Ga", 1.0, 0.3333, 0.1656], ["N", 0.0, 0.5, 0.1792], ["N", 0.1667, 0.8333, 0.1792], ["N", 0.0, 0.0, 0.1792], ["N", 0.1667, 0.3333, 0.1792], ["N", 0.3333, 0.6667, 0.1792], ["N", 0.3333, 0.1667, 0.1792], ["N", 0.5, 0.5, 0.1792], ["N", 0.6667, 0.8333, 0.1792], ["N", 0.5, 0.0, 0.1792], ["N", 0.6667, 0.3333, 0.1792], ["N", 0.8333, 0.6667, 0.1792], ["N", 0.8333, 0.1667, 0.1792], ["Ga", 0.0, 0.5, 0.2208], ["Ga", 0.1667, 0.8333, 0.2208], ["Ga", 0.0, 0.0, 0.2208], ["Ga", 0.1667, 0.3333, 0.2208], ["Ga", 0.3333, 0.6667, 0.2208], ["Ga", 0.3333, 0.1667, 0.2208], ["Ga", 0.5, 0.5, 0.2208], ["Ga", 0.6667, 0.8333, 0.2208], ["Ga", 0.5, 0.0, 0.2208], ["Ga", 0.6667, 0.3333, 0.2208], ["Ga", 0.8333, 0.6667, 0.2208], ["Ga", 0.8333, 0.1667, 0.2208], ["N", 0.1667, 0.6667, 0.2344], ["N", 0.3333, 1.0, 0.2344], ["N", 0.1667, 0.1667, 0.2344], ["N", 0.3333, 0.5, 0.2344], ["N", 0.5, 0.8333, 0.2344], ["N", 0.5, 0.3333, 0.2344], ["N", 0.6667, 0.6667, 0.2344], ["N", 0.8333, 1.0, 0.2344], ["N", 0.6667, 0.1667, 0.2344], ["N", 0.8333, 0.5, 0.2344], ["N", 0.0, 0.8333, 0.2344], ["N", 1.0, 0.3333, 0.2344], ["H", 0.3333, 1.0, 0.2561], ["H", 0.1667, 0.1667, 0.2561], ["H", 0.3333, 0.5, 0.2561], ["H", 0.5, 0.8333, 0.2561], ["H", 0.6667, 0.6667, 0.2561], ["H", 0.6667, 0.1667, 0.2561], ["H", 0.8333, 0.5, 0.2561], ["H", 0.0, 0.8333, 0.2561], ["H", 1.0, 0.3333, 0.2561], ["O", 0.6567, 0.9955, 0.9171], ["O", 0.7564, 0.4902, 0.87], ["O", 0.4395, 0.4808, 0.8125], ["P", 0.9808, 0.1723, 0.7332], ["Ho", 0.0224, 0.4652, 0.8379], ["P", 0.6654, 0.9987, 0.949], ["O", 0.0509, 0.8812, 0.6813], ["O", 0.4877, 0.2244, 0.7351], ["P", 0.7043, 0.8175, 0.765], ["O", 0.1735, 0.309, 0.6354], ["O", 0.5821, 0.6603, 0.7753], ["O", 0.266, 0.9348, 0.8186], ["Ho", 0.0837, 0.8996, 0.7283], ["Ho", 0.0397, 0.1718, 0.9317], ["O", 0.5347, 0.7423, 0.8211], ["O", 0.1604, 0.4754, 0.7987], ["O", 0.8294, 0.1865, 0.6279], ["P", 0.7865, 0.5351, 0.7423], ["O", 0.6695, 0.5393, 0.7265], ["O", 0.9309, 0.4145, 0.8816], ["O", 0.8087, 0.2953, 0.829], ["O", 0.2747, 0.9174, 0.8715], ["O", 0.7963, 0.6822, 0.6354], ["O", 0.6809, 0.7968, 0.7327], ["P", 0.2228, 0.823, 0.8461], ["O", 0.7133, 0.3666, 0.6372], ["O", 0.3601, 0.531, 0.9175], ["Ho", 0.4941, 0.0112, 0.8903], ["Ho", 0.4282, 0.9918, 0.6717], ["Ho", 0.74, 0.9472, 0.6982], ["O", 0.0251, 0.9834, 0.6353], ["O", 0.4834, 0.0604, 0.6308], ["O", 0.9352, 0.6547, 0.732], ["O", 0.9621, 0.489, 0.9613], ["O", 0.0242, 0.1431, 0.9757], ["O", 0.5373, 0.9973, 0.9625], ["P", 0.7918, 0.402, 0.8895], ["P", 0.6507, 0.1998, 0.8256], ["Ho", 0.6425, 0.1659, 0.7486], ["O", 0.168, 0.8592, 0.6366], ["O", 0.3421, 0.5333, 0.6804], ["O", 0.3646, 0.04, 0.9218], ["P", 0.1449, 0.5852, 0.7806], ["O", 0.6878, 0.6329, 0.8223], ["Ho", 0.5537, 0.44, 0.8527], ["O", 0.1081, 0.5321, 0.7504], ["O", 0.5273, 0.6056, 0.8774], ["O", 0.041, 0.2032, 0.763], ["O", 0.1401, 0.0499, 0.9283], ["O", 0.6666, 0.9213, 0.7763], ["O", 0.8815, 0.3316, 0.6701], ["O", 0.6796, 0.8748, 0.9612], ["O", 0.6968, 0.3646, 0.9625], ["P", 0.4095, 0.87, 0.7312], ["O", 0.9576, 0.0288, 0.7218], ["O", 0.8026, 0.1373, 0.9578], ["O", 0.2805, 0.6093, 0.634], ["P", 0.8304, 0.4928, 0.9516], ["O", 0.6201, 0.1422, 0.7947], ["O", 0.0677, 0.7114, 0.8447], ["O", 0.8417, 0.8315, 0.7737], ["O", 0.6746, 0.8236, 0.6334], ["O", 0.3385, 0.645, 0.9617], ["P", 0.2095, 0.3454, 0.8669], ["O", 0.5703, 0.2759, 0.8315], ["P", 0.3767, 0.2633, 0.7288], ["P", 0.1647, 0.9817, 0.8034], ["P", 0.3012, 0.6357, 0.6664], ["Ho", 0.199, 0.2698, 0.6765], ["O", 0.669, 0.2565, 0.894], ["O", 0.4742, 0.514, 0.9615], ["O", 0.5447, 0.9805, 0.7137], ["O", 0.3335, 0.1628, 0.9631], ["O", 0.2768, 0.7237, 0.7821], ["O", 0.2704, 0.5161, 0.8701], ["P", 0.3482, 0.5209, 0.9502], ["P", 0.4087, 0.6212, 0.8881], ["O", 0.9169, 0.1208, 0.6713], ["O", 0.838, 0.6298, 0.9614], ["O", 0.662, 0.7108, 0.6784], ["O", 0.2492, 0.1365, 0.7982], ["O", 0.4168, 0.7891, 0.6699], ["Ho", 0.4972, 0.578, 0.7177], ["O", 0.117, 0.8931, 0.7757], ["O", 0.7729, 0.5434, 0.7742], ["O", 0.7898, 0.3969, 0.7353], ["O", 0.3303, 0.319, 0.8658], ["O", 0.9761, 0.5189, 0.6325], ["O", 0.4068, 0.3485, 0.7005], ["O", 0.1144, 0.2802, 0.8922], ["O", 0.2576, 0.0902, 0.6609], ["P", 0.8533, 0.4487, 0.6529], ["O", 0.8286, 0.149, 0.7308], ["O", 0.3691, 0.3658, 0.7508], ["O", 0.5352, 0.556, 0.6355], ["O", 0.4228, 0.7603, 0.8923], ["O", 0.0375, 0.9306, 0.822], ["Ho", 0.9093, 0.7109, 0.8037], ["O", 0.127, 0.3152, 0.8393], ["P", 0.1217, 0.9514, 0.6537], ["P", 0.5591, 0.6316, 0.809], ["Ho", 0.2281, 0.3199, 0.7906], ["O", 0.02, 0.5837, 0.7964], ["O", 0.6804, 0.0844, 0.6713], ["Ho", 0.0012, 0.496, 0.711], ["O", 0.2338, 0.1313, 0.7244], ["O", 0.8627, 0.5346, 0.6778], ["O", 0.5842, 0.0618, 0.8436], ["O", 0.4059, 0.7314, 0.7305], ["O", 0.8256, 0.4928, 0.9189], ["O", 0.2103, 0.3814, 0.9566], ["O", 0.4431, 0.9525, 0.7594], ["Ho", 0.4689, 0.8888, 0.804], ["P", 0.2585, 0.0353, 0.9425], ["O", 0.3134, 0.7604, 0.8389], ["P", 0.6674, 0.6897, 0.6463], ["P", 0.8264, 0.1754, 0.6594], ["O", 0.1905, 0.8966, 0.9602], ["O", 0.2852, 0.8744, 0.7165], ["O", 0.1647, 0.607, 0.6801], ["O", 0.0731, 0.2966, 0.713]]}, "structure_after_r2scan": {"lattice_angstrom": [[9.567, 5.524, 0.0], [-9.567, 5.524, 0.0], [0.0, 0.0, 47.056]], "sites_fractional": [["Ga", 0.9994, 0.502, 0.5948], ["Ga", 0.165, 0.8349, 0.597], ["Ga", 0.0038, 0.0001, 0.5967], ["Ga", 0.1699, 0.3352, 0.599], ["Ga", 0.3306, 0.664, 0.5975], ["Ga", 0.3348, 0.1649, 0.5928], ["Ga", 0.502, 0.5073, 0.5972], ["Ga", 0.6673, 0.8365, 0.5945], ["Ga", 0.4995, 0.0068, 0.5965], ["Ga", 0.6719, 0.3332, 0.598], ["Ga", 0.8285, 0.6686, 0.5966], ["Ga", 0.8364, 0.1698, 0.5905], ["N", 0.1673, 0.6704, 0.5832], ["N", 0.3282, 0.9978, 0.5812], ["N", 0.1685, 0.1668, 0.5827], ["N", 0.3349, 0.5007, 0.583], ["N", 0.4974, 0.8356, 0.584], ["N", 0.5031, 0.3362, 0.5855], ["N", 0.6655, 0.6689, 0.5811], ["N", 0.8381, 0.0009, 0.5822], ["N", 0.6673, 0.1701, 0.5811], ["N", 0.8306, 0.5029, 0.5825], ["N", 0.9975, 0.8309, 0.5829], ["N", 0.0073, 0.3394, 0.5819], ["Ga", 0.1673, 0.6679, 0.5415], ["Ga", 0.3322, 0.9988, 0.5404], ["Ga", 0.1661, 0.167, 0.5412], ["Ga", 0.3333, 0.4998, 0.5418], ["Ga", 0.4988, 0.8333, 0.5418], ["Ga", 0.5016, 0.3349, 0.5417], ["Ga", 0.6668, 0.6665, 0.5406], ["Ga", 0.8344, 0.9991, 0.5406], ["Ga", 0.6655, 0.1674, 0.5404], ["Ga", 0.8326, 0.5007, 0.5413], ["Ga", 0.9996, 0.8325, 0.5415], ["Ga", 0.0029, 0.3357, 0.5408], ["N", 0.0, 0.5, 0.5275], ["N", 0.1667, 0.8333, 0.5275], ["N", 0.0, 0.0, 0.5275], ["N", 0.1667, 0.3333, 0.5275], ["N", 0.3333, 0.6667, 0.5275], ["N", 0.3333, 0.1667, 0.5275], ["N", 0.5, 0.5, 0.5275], ["N", 0.6667, 0.8333, 0.5275], ["N", 0.5, 0.0, 0.5275], ["N", 0.6667, 0.3333, 0.5275], ["N", 0.8333, 0.6667, 0.5275], ["N", 0.8333, 0.1667, 0.5275], ["Ga", 0.0, 0.5, 0.4859], ["Ga", 0.1667, 0.8333, 0.4859], ["Ga", 0.0, 0.0, 0.4859], ["Ga", 0.1667, 0.3333, 0.4859], ["Ga", 0.3333, 0.6667, 0.4859], ["Ga", 0.3333, 0.1667, 0.4859], ["Ga", 0.5, 0.5, 0.4859], ["Ga", 0.6667, 0.8333, 0.4859], ["Ga", 0.5, 0.0, 0.4859], ["Ga", 0.6667, 0.3333, 0.4859], ["Ga", 0.8333, 0.6667, 0.4859], ["Ga", 0.8333, 0.1667, 0.4859], ["N", 0.1667, 0.6667, 0.4723], ["N", 0.3333, 1.0, 0.4723], ["N", 0.1667, 0.1667, 0.4723], ["N", 0.3333, 0.5, 0.4723], ["N", 0.5, 0.8333, 0.4723], ["N", 0.5, 0.3333, 0.4723], ["N", 0.6667, 0.6667, 0.4723], ["N", 0.8333, 1.0, 0.4723], ["N", 0.6667, 0.1667, 0.4723], ["N", 0.8333, 0.5, 0.4723], ["N", 0.0, 0.8333, 0.4723], ["N", 1.0, 0.3333, 0.4723], ["Ga", 0.1667, 0.6667, 0.4307], ["Ga", 0.3333, 1.0, 0.4307], ["Ga", 0.1667, 0.1667, 0.4307], ["Ga", 0.3333, 0.5, 0.4307], ["Ga", 0.5, 0.8333, 0.4307], ["Ga", 0.5, 0.3333, 0.4307], ["Ga", 0.6667, 0.6667, 0.4307], ["Ga", 0.8333, 1.0, 0.4307], ["Ga", 0.6667, 0.1667, 0.4307], ["Ga", 0.8333, 0.5, 0.4307], ["Ga", 0.0, 0.8333, 0.4307], ["Ga", 1.0, 0.3333, 0.4307], ["N", 0.0, 0.5, 0.4171], ["N", 0.1667, 0.8333, 0.4171], ["N", 0.0, 0.0, 0.4171], ["N", 0.1667, 0.3333, 0.4171], ["N", 0.3333, 0.6667, 0.4171], ["N", 0.3333, 0.1667, 0.4171], ["N", 0.5, 0.5, 0.4171], ["N", 0.6667, 0.8333, 0.4171], ["N", 0.5, 0.0, 0.4171], ["N", 0.6667, 0.3333, 0.4171], ["N", 0.8333, 0.6667, 0.4171], ["N", 0.8333, 0.1667, 0.4171], ["Ga", 0.0, 0.5, 0.3755], ["Ga", 0.1667, 0.8333, 0.3755], ["Ga", 0.0, 0.0, 0.3755], ["Ga", 0.1667, 0.3333, 0.3755], ["Ga", 0.3333, 0.6667, 0.3755], ["Ga", 0.3333, 0.1667, 0.3755], ["Ga", 0.5, 0.5, 0.3755], ["Ga", 0.6667, 0.8333, 0.3755], ["Ga", 0.5, 0.0, 0.3755], ["Ga", 0.6667, 0.3333, 0.3755], ["Ga", 0.8333, 0.6667, 0.3755], ["Ga", 0.8333, 0.1667, 0.3755], ["N", 0.1667, 0.6667, 0.3619], ["N", 0.3333, 1.0, 0.3619], ["N", 0.1667, 0.1667, 0.3619], ["N", 0.3333, 0.5, 0.3619], ["N", 0.5, 0.8333, 0.3619], ["N", 0.5, 0.3333, 0.3619], ["N", 0.6667, 0.6667, 0.3619], ["N", 0.8333, 1.0, 0.3619], ["N", 0.6667, 0.1667, 0.3619], ["N", 0.8333, 0.5, 0.3619], ["N", 0.0, 0.8333, 0.3619], ["N", 1.0, 0.3333, 0.3619], ["H", 0.3333, 1.0, 0.3402], ["H", 0.1667, 0.1667, 0.3402], ["H", 0.3333, 0.5, 0.3402], ["H", 0.5, 0.8333, 0.3402], ["H", 0.6667, 0.6667, 0.3402], ["H", 0.6667, 0.1667, 0.3402], ["H", 0.8333, 0.5, 0.3402], ["H", 0.0, 0.8333, 0.3402], ["H", 1.0, 0.3333, 0.3402], ["Ga", 0.9991, 0.4998, 0.0003], ["Ga", 0.1721, 0.8433, 0.998], ["Ga", 0.0051, 0.0129, 0.0026], ["Ga", 0.1594, 0.3158, 0.9977], ["Ga", 0.3322, 0.6631, 0.0012], ["Ga", 0.3394, 0.1662, 0.0017], ["Ga", 0.4975, 0.4988, 0.0007], ["Ga", 0.6668, 0.8344, 0.0002], ["Ga", 0.5056, 0.9996, 0.0014], ["Ga", 0.671, 0.3335, 0.0016], ["Ga", 0.8351, 0.6651, 1.0], ["Ga", 0.8408, 0.1628, 0.9978], ["N", 0.1664, 0.6712, 0.0116], ["N", 0.3399, 0.9995, 0.0142], ["N", 0.1798, 0.1687, 0.0166], ["N", 0.3274, 0.4929, 0.0138], ["N", 0.4985, 0.8287, 0.0142], ["N", 0.505, 0.3362, 0.0134], ["N", 0.6677, 0.6668, 0.0122], ["N", 0.8296, 0.9966, 0.0152], ["N", 0.6733, 0.1678, 0.0135], ["N", 0.836, 0.5021, 0.0153], ["N", 0.0012, 0.8377, 0.0117], ["N", 0.0018, 0.334, 0.0122], ["Ga", 0.1665, 0.6677, 0.0544], ["Ga", 0.3341, 0.9999, 0.0553], ["Ga", 0.1688, 0.1682, 0.0564], ["Ga", 0.3316, 0.4979, 0.0549], ["Ga", 0.5, 0.8327, 0.0554], ["Ga", 0.5004, 0.3337, 0.0551], ["Ga", 0.667, 0.6671, 0.0546], ["Ga", 0.8323, 0.0001, 0.0557], ["Ga", 0.6683, 0.167, 0.0548], ["Ga", 0.8337, 0.5002, 0.0558], ["Ga", 0.0004, 0.8341, 0.0544], ["Ga", 0.0003, 0.3328, 0.0542], ["N", 0.0, 0.5, 0.0688], ["N", 0.1667, 0.8333, 0.0688], ["N", 0.0, 0.0, 0.0688], ["N", 0.1667, 0.3333, 0.0688], ["N", 0.3333, 0.6667, 0.0688], ["N", 0.3333, 0.1667, 0.0688], ["N", 0.5, 0.5, 0.0688], ["N", 0.6667, 0.8333, 0.0688], ["N", 0.5, 0.0, 0.0688], ["N", 0.6667, 0.3333, 0.0688], ["N", 0.8333, 0.6667, 0.0688], ["N", 0.8333, 0.1667, 0.0688], ["Ga", 0.0, 0.5, 0.1104], ["Ga", 0.1667, 0.8333, 0.1104], ["Ga", 0.0, 0.0, 0.1104], ["Ga", 0.1667, 0.3333, 0.1104], ["Ga", 0.3333, 0.6667, 0.1104], ["Ga", 0.3333, 0.1667, 0.1104], ["Ga", 0.5, 0.5, 0.1104], ["Ga", 0.6667, 0.8333, 0.1104], ["Ga", 0.5, 0.0, 0.1104], ["Ga", 0.6667, 0.3333, 0.1104], ["Ga", 0.8333, 0.6667, 0.1104], ["Ga", 0.8333, 0.1667, 0.1104], ["N", 0.1667, 0.6667, 0.124], ["N", 0.3333, 1.0, 0.124], ["N", 0.1667, 0.1667, 0.124], ["N", 0.3333, 0.5, 0.124], ["N", 0.5, 0.8333, 0.124], ["N", 0.5, 0.3333, 0.124], ["N", 0.6667, 0.6667, 0.124], ["N", 0.8333, 1.0, 0.124], ["N", 0.6667, 0.1667, 0.124], ["N", 0.8333, 0.5, 0.124], ["N", 0.0, 0.8333, 0.124], ["N", 1.0, 0.3333, 0.124], ["Ga", 0.1667, 0.6667, 0.1656], ["Ga", 0.3333, 1.0, 0.1656], ["Ga", 0.1667, 0.1667, 0.1656], ["Ga", 0.3333, 0.5, 0.1656], ["Ga", 0.5, 0.8333, 0.1656], ["Ga", 0.5, 0.3333, 0.1656], ["Ga", 0.6667, 0.6667, 0.1656], ["Ga", 0.8333, 1.0, 0.1656], ["Ga", 0.6667, 0.1667, 0.1656], ["Ga", 0.8333, 0.5, 0.1656], ["Ga", 0.0, 0.8333, 0.1656], ["Ga", 1.0, 0.3333, 0.1656], ["N", 0.0, 0.5, 0.1792], ["N", 0.1667, 0.8333, 0.1792], ["N", 0.0, 0.0, 0.1792], ["N", 0.1667, 0.3333, 0.1792], ["N", 0.3333, 0.6667, 0.1792], ["N", 0.3333, 0.1667, 0.1792], ["N", 0.5, 0.5, 0.1792], ["N", 0.6667, 0.8333, 0.1792], ["N", 0.5, 0.0, 0.1792], ["N", 0.6667, 0.3333, 0.1792], ["N", 0.8333, 0.6667, 0.1792], ["N", 0.8333, 0.1667, 0.1792], ["Ga", 0.0, 0.5, 0.2208], ["Ga", 0.1667, 0.8333, 0.2208], ["Ga", 0.0, 0.0, 0.2208], ["Ga", 0.1667, 0.3333, 0.2208], ["Ga", 0.3333, 0.6667, 0.2208], ["Ga", 0.3333, 0.1667, 0.2208], ["Ga", 0.5, 0.5, 0.2208], ["Ga", 0.6667, 0.8333, 0.2208], ["Ga", 0.5, 0.0, 0.2208], ["Ga", 0.6667, 0.3333, 0.2208], ["Ga", 0.8333, 0.6667, 0.2208], ["Ga", 0.8333, 0.1667, 0.2208], ["N", 0.1667, 0.6667, 0.2344], ["N", 0.3333, 1.0, 0.2344], ["N", 0.1667, 0.1667, 0.2344], ["N", 0.3333, 0.5, 0.2344], ["N", 0.5, 0.8333, 0.2344], ["N", 0.5, 0.3333, 0.2344], ["N", 0.6667, 0.6667, 0.2344], ["N", 0.8333, 1.0, 0.2344], ["N", 0.6667, 0.1667, 0.2344], ["N", 0.8333, 0.5, 0.2344], ["N", 0.0, 0.8333, 0.2344], ["N", 1.0, 0.3333, 0.2344], ["H", 0.3333, 1.0, 0.2561], ["H", 0.1667, 0.1667, 0.2561], ["H", 0.3333, 0.5, 0.2561], ["H", 0.5, 0.8333, 0.2561], ["H", 0.6667, 0.6667, 0.2561], ["H", 0.6667, 0.1667, 0.2561], ["H", 0.8333, 0.5, 0.2561], ["H", 0.0, 0.8333, 0.2561], ["H", 1.0, 0.3333, 0.2561], ["O", 0.6509, 0.9928, 0.9172], ["O", 0.7497, 0.4849, 0.8698], ["O", 0.4333, 0.4765, 0.812], ["P", 0.9778, 0.1702, 0.7334], ["Ho", 0.0158, 0.4609, 0.8372], ["P", 0.661, 0.9967, 0.949], ["O", 0.0502, 0.8805, 0.6812], ["O", 0.4848, 0.2241, 0.7357], ["P", 0.6994, 0.8147, 0.7654], ["O", 0.1786, 0.3081, 0.6358], ["O", 0.5767, 0.6565, 0.7749], ["O", 0.2599, 0.9293, 0.8181], ["Ho", 0.0834, 0.8983, 0.7279], ["Ho", 0.0435, 0.1701, 0.9312], ["O", 0.5283, 0.7379, 0.8204], ["O", 0.1535, 0.4701, 0.7983], ["O", 0.8361, 0.1912, 0.6282], ["P", 0.7839, 0.5341, 0.7416], ["O", 0.6669, 0.5385, 0.7257], ["O", 0.9254, 0.4099, 0.8809], ["O", 0.8033, 0.2911, 0.8285], ["O", 0.2733, 0.9128, 0.8711], ["O", 0.7952, 0.6829, 0.6357], ["O", 0.6785, 0.7956, 0.7329], ["P", 0.2197, 0.8181, 0.8457], ["O", 0.711, 0.3653, 0.6374], ["O", 0.3625, 0.5328, 0.9173], ["Ho", 0.4914, 0.0063, 0.8894], ["Ho", 0.4299, 0.9914, 0.6719], ["Ho", 0.7381, 0.9482, 0.6993], ["O", 0.024, 0.9828, 0.6353], ["O", 0.4817, 0.0617, 0.6309], ["O", 0.933, 0.6524, 0.7312], ["O", 0.9593, 0.4862, 0.9612], ["O", 0.0232, 0.1421, 0.9753], ["O", 0.5332, 0.9952, 0.9627], ["P", 0.7863, 0.3964, 0.8889], ["P", 0.6451, 0.1961, 0.8251], ["Ho", 0.6379, 0.1642, 0.7486], ["O", 0.1689, 0.861, 0.6366], ["O", 0.3409, 0.5331, 0.6804], ["O", 0.3639, 0.0358, 0.9214], ["P", 0.14, 0.5813, 0.7804], ["O", 0.6814, 0.6277, 0.8218], ["Ho", 0.5505, 0.4382, 0.8518], ["O", 0.1011, 0.5279, 0.7502], ["O", 0.5277, 0.6042, 0.8768], ["O", 0.0379, 0.2024, 0.7631], ["O", 0.1415, 0.0493, 0.9284], ["O", 0.6603, 0.9178, 0.7765], ["O", 0.8759, 0.3272, 0.6709], ["O", 0.6751, 0.8727, 0.9612], ["O", 0.6941, 0.3611, 0.9625], ["P", 0.4073, 0.8696, 0.731], ["O", 0.9541, 0.0261, 0.7222], ["O", 0.7981, 0.1347, 0.9579], ["O", 0.2759, 0.6066, 0.634], ["P", 0.8271, 0.489, 0.9512], ["O", 0.6143, 0.1383, 0.7942], ["O", 0.0647, 0.7057, 0.8449], ["O", 0.8359, 0.829, 0.7746], ["O", 0.6747, 0.8255, 0.6335], ["O", 0.3363, 0.6418, 0.9617], ["P", 0.2094, 0.3474, 0.8668], ["O", 0.5659, 0.2733, 0.8311], ["P", 0.3731, 0.2621, 0.7294], ["P", 0.1588, 0.9767, 0.803], ["P", 0.2964, 0.6331, 0.6665], ["Ho", 0.1993, 0.2704, 0.6773], ["O", 0.6646, 0.2504, 0.8936], ["O", 0.4735, 0.5123, 0.9615], ["O", 0.5442, 0.9814, 0.7136], ["O", 0.336, 0.1597, 0.9629], ["O", 0.2735, 0.7187, 0.7814], ["O", 0.2709, 0.5172, 0.87], ["P", 0.3478, 0.5193, 0.9498], ["P", 0.4105, 0.6217, 0.8876], ["O", 0.915, 0.1182, 0.6718], ["O", 0.8348, 0.6261, 0.9611], ["O", 0.6603, 0.7128, 0.6786], ["O", 0.2422, 0.1323, 0.7983], ["O", 0.4101, 0.788, 0.6695], ["Ho", 0.4975, 0.5789, 0.7171], ["O", 0.1119, 0.8906, 0.775], ["O", 0.7704, 0.5437, 0.7734], ["O", 0.7852, 0.3943, 0.7349], ["O", 0.3291, 0.3194, 0.8648], ["O", 0.974, 0.5147, 0.633], ["O", 0.4032, 0.3487, 0.7013], ["O", 0.1185, 0.2829, 0.8927], ["O", 0.2561, 0.0916, 0.661], ["P", 0.8505, 0.4455, 0.6534], ["O", 0.825, 0.1463, 0.731], ["O", 0.364, 0.3626, 0.7516], ["O", 0.5346, 0.558, 0.6357], ["O", 0.4252, 0.761, 0.8917], ["O", 0.0316, 0.9239, 0.8216], ["Ho", 0.9032, 0.7068, 0.8036], ["O", 0.1228, 0.3163, 0.8398], ["P", 0.1214, 0.9521, 0.6538], ["P", 0.5528, 0.6272, 0.8085], ["Ho", 0.2232, 0.3159, 0.7908], ["O", 0.0163, 0.5819, 0.7964], ["O", 0.6774, 0.0786, 0.6703], ["Ho", 0.9955, 0.4899, 0.7112], ["O", 0.231, 0.1294, 0.7246], ["O", 0.8596, 0.5317, 0.6781], ["O", 0.5783, 0.0578, 0.843], ["O", 0.4043, 0.7317, 0.7297], ["O", 0.8211, 0.4865, 0.9187], ["O", 0.2106, 0.3785, 0.9559], ["O", 0.4395, 0.951, 0.7591], ["Ho", 0.4641, 0.8852, 0.8034], ["P", 0.2595, 0.0327, 0.9422], ["O", 0.3108, 0.757, 0.8381], ["P", 0.6668, 0.6916, 0.6466], ["P", 0.8252, 0.1727, 0.6596], ["O", 0.19, 0.8942, 0.96], ["O", 0.2848, 0.8765, 0.7159], ["O", 0.1594, 0.6013, 0.6803], ["O", 0.0698, 0.2938, 0.713]]}, "definitions": "The barrier for holes is the channel's valence edge less the insulator's, and that for electrons is the insulator's conduction edge less the channel's. By our own rule, the glass's valence edge passes over one filled level for every 20 anions, which in oxides usually puts it 0.2 to 0.7 eV under the highest, and with nitrogen can put it further. Its conduction edge passes over up to as many empty levels that are spread over fewer than ten atoms.", "run_times": ["r²SCAN and HSE06 on the channel's crystal in our DFT code (4 atoms): 11 s on 16 vCPUs (Intel Xeon).", "melt, quench and vibrations of the glass with PET-MAD, 6 runs (105 atoms): 837 to 3,979 s each on 4 vCPUs (AMD EPYC, Intel Xeon).", "r²SCAN relaxation of the glass in our DFT code, 6 runs (105 atoms): 219 to 714 s each on 16 vCPUs (Intel Xeon).", "levels of the glass in our DFT code, once with HSE06 and twice with dielectric-dependent PBE0, 6 runs (105 atoms): 305 to 453 s each on 16 vCPUs (Intel Xeon).", "melt and quench of the insulator on the channel with PET-MAD, 10 runs (289 atoms): 990 to 1,743 s each on 16 vCPUs (AMD EPYC, Intel Xeon).", "r²SCAN relaxation of the stack in our DFT code, 10 runs (379 atoms): 553 to 1,644 s each on 16 vCPUs (Intel Xeon)."]}